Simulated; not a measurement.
{"formula": "LiGaSi2O6", "space_group": "C2/c", "property": "point defect", "of": {"defect": "N on O's site", "site": ["O", "8f", 0.114, 0.4159, 0.1444]}, "method": {"name": "r²SCAN supercell at one k-point, searched from several starting structures in PBEsol, corrected for its size, and set against HSE06's band edges", "program": "VASP 6.6.1, with our DFT code for the band edges and the permittivity, and pydefect 0.10.1 for the correction", "known_error": "Twenty-four acceptors' levels were 0.26 eV from measured ones on average, and mostly too deep; formation energies were 0.5 eV off for Schottky and Frenkel pairs, nearly all in halides, and a like calculation of neutral oxygen vacancies was 0.8 eV off."}, "notes": ["The remaining notes are on the crystal's structure and ground state.", "The gap in r²SCAN is typically 20 to 30% too narrow, by our tests."], "caution": "Some of these results are doubtful; see the notes after them.", "structure": {"cell": {"a": 9.563, "b": 8.594, "c": 5.274, "beta": 110.34}, "sites": [["Li", "4e", 0, 0.243, 0.25], ["Ga", "4e", 0, 0.5987, 0.25], ["Si", "8f", 0.2026, 0.0912, 0.7383], ["O", "8f", 0.114, 0.4159, 0.1444], ["O", "8f", 0.133, 0.2616, 0.6707], ["O", "8f", 0.1432, -0.0034, 0.4537]], "relaxed_in": "r²SCAN", "starting_structure": "a measured one from the Crystallography Open Database"}, "values": {"host_band_gap_eV": 6.51, "stable_charges": [1, 0, -1], "transition_levels": [{"charges": "+1/0", "above_valence_band_eV": 1.06, "below_conduction_band_eV": 5.46}, {"charges": "0/-1", "above_valence_band_eV": 2.71, "below_conduction_band_eV": 3.81}], "formation_energy_with_fermi_level_at_valence_band_top_eV": {"+1": 1.49, "0": 2.55, "-1": 5.25}, "formation_energy_with_fermi_level_in_mid_gap_eV": 1.99, "growth_for_these_energies": {"favours_the_defect": "most", "chemical_potentials_from_elements_at_0_K_eV": {"N": -1.03, "O": -3.43}, "in_equilibrium_with": ["the phases into which the crystal would decompose, in its place", "N₂ gas at 1000 K and 1 bar", "solid LiGaSiO₄ from the Materials Project", "solid GaN from the Materials Project", "solid Li₂Si₂O₅ from the Materials Project"]}, "unpaired_electrons": {"+1": 2, "0": 1, "-1": 0}, "capture_of_a_carrier": {"charge_before": 0, "captures": "electron", "zero_phonon_line_eV": 3.81, "relaxation_energy_eV": 1.61, "mean_phonon_energy_meV": 71, "huang_rhys_factor": null, "classical_barrier_to_nonradiative_capture_eV": 0.75, "emission_peak_if_radiative_eV": 2.2, "emission_width_at_300_K_eV": 0.85}}, "ground_state": {"method": "r²SCAN", "program": "our DFT code", "energy_above_hull_meV_per_atom": 13, "magnetic_order": "none"}, "notes_on_the_results": {"notes": ["The perfect crystal gains by a distortion that a defect or a carrier set off in another calculation, so it is probably unstable at 0 K, and these numbers are for the undistorted form.", "Charges from +1 to −1 were calculated, in a supercell of 80 atoms whose images lie 9.6 Å apart. There, at one mean-value k-point, away from Γ, VASP relaxed 13 defect structures with PBEsol, and then, with r²SCAN, the best at each charge that the defect held. A relaxation stops, often at its first step in the second functional, once it is predicted to gain under 4 meV more in the first or 8 meV in the second, and that gain is counted. One that runs out of steps may have up to 50 meV left. The size correction (after Kumagai and Oba) uses a static permittivity of 7.3 to 9.6 by axis. Of three sites it is on the one that is lowest at a charge of −1, by 0.45 and 0.80 eV in PBEsol. Its other charges were started only there, and on another site its levels may differ.", "Aligned by the mean electrostatic potential, HSE06's valence-band top lies 0.85 eV below r²SCAN's, and its conduction-band bottom 0.29 eV above r²SCAN's, whose gap is 5.38 eV with the supercell's settings. Unless it is said below, a deep level stays put while those edges move, so its depth changes by that edge's shift.", "At a charge of −1, it has 1 Si at 1.66 Å, 2 Ga at 1.89 to 1.94 Å and 1 Li at 1.98 Å, where O had 1 Si at 1.65 Å, 2 Ga at 1.99 to 2.09 Å and 1 Li at 2.03 Å. At a charge of 0, with one unpaired electron and 78% of the atoms' spin on one N, it has 1 Si at 1.73 Å and 2 Ga at 1.97 to 2.02 Å, where O had 1 Si at 1.65 Å, 2 Ga at 1.99 to 2.09 Å and 1 Li at 2.03 Å (of which 1 Li is now 2.47 Å away). At a charge of +1, with two unpaired electrons and 71% of the atoms' spin on one N, it has 1 Si at 1.77 Å and 2 Ga at 2.08 to 2.29 Å, where O had 1 Si at 1.65 Å, 2 Ga at 1.99 to 2.09 Å and 1 Li at 2.03 Å (of which 1 Li is now 2.56 Å away).", "These energies put the crystal 13 meV per atom above its competing phases of other formulas, which is within the functional's error, so it is taken as level with them, which narrows the chemical potentials' range or fixes them.", "At a charge of 0 the defect can capture an electron from the conduction-band bottom, which frees 3.81 eV. The atoms then move, by 7.0 amu^½ Å in mass-weighted distance, and give 1.61 eV to phonons, so the emission peaks at 2.20 eV. Of that relaxation, 0.50 eV is the correction for the cell's size, mostly for the ions' polarisation beyond it. The motion and its forces are only those within the cell. By the forces that set off that motion, the phonons' mean energy is 71 meV, and so the Huang–Rhys factor is 23. That makes the band 0.80 eV wide at half its height in the cold, and 0.85 eV at 300 K. The two states' parabolas cross 0.75 eV up, which is the classical barrier to capture without light. Any error in HSE06's gap passes into these energies. Stiff modes rule the phonons' mean energy, and far softer ones the atoms' motion, so that Huang–Rhys factor can't be trusted. The electron is taken from its band's edge, though by this method it first traps itself in this crystal, by 0.32 eV, which would lower the zero-phonon line by as much. In our tests in GaN, this method's emission peaks were 0.15 to 0.9 eV too low.", "N₂ and O₂ are taken as no richer than at 1000 K and 1 bar, and all else is at 0 K. With the Fermi level less than 1.26 eV below the conduction-band bottom its energy is below zero, so it would form until it had pushed the Fermi level back.", "By this method, the last hole at a charge of +1 is bound hardly more deeply, if at all, than one that traps itself in the perfect crystal, which gains 1.00 eV with its self-interaction avoided. So it may belong or pass to the host, and that charge may not be stable. Each charge's spin was chosen at a k-point that splits degenerate levels, and in PBEsol unless another came close there, so a higher one may be the true one. Only the nearest neighbours are listed, so longer bonds may be left out. HSE06 often makes so wide a gap too narrow, by a few tenths of an eV or, in the widest, by over 2 eV, so levels may lie further from one edge or both than is given, and one just inside the true gap may be missed. The edges' error also passes into the formation energies of charged states, and of those with a shallow or localised carrier.", "Another form of this crystal is 1 meV per atom lower, so this one may be unstable to a distortion that this supercell can't hold."]}, "run_times": {"this_property": ["Our DFT code, r²SCAN single point (20 atoms, 48 k-points): 9 s on 4 vCPUs (AMD EPYC).", "Our DFT code, HSE06 single point with band energies (20 atoms, 30 k-points, bands at 1 k-point): 46 s on 16 vCPUs (AMD EPYC).", "Our DFT code, r²SCAN single point with band energies (20 atoms, 96 k-points, bands at 4 k-points): 13 s on 4 vCPUs (AMD EPYC).", "Our DFT code, r²SCAN DFPT Γ-point phonons, permittivity and Born charges with their ground state (20 atoms, 48 k-points, further k-points of its own for the field's response): 27 s on 16 vCPUs (AMD EPYC).", "pydefect, finite-size charge corrections, 14 runs: 2 s each on 4 vCPUs (AMD EPYC), summing to 28 s.", "Its runs, timed or not, include those on the perfect crystal, and any on an element, but not those behind its hull of competing phases."]}}